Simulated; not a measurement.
{"formula": "BaAuVTe3", "space_group": "P2_1/m", "property": "lattice thermal conductivity", "of": {"temperature_K": 300}, "method": {"name": "harmonic phonons by finite displacements in r²SCAN+rVV10", "program": "Our DFT code for the forces and phonopy 4.13 for the interpolation, with our own scripts for the force constants and sums", "known_error": "In our tests of r²SCAN, 11 of 136 crystals with a measured structure had an imaginary mode, and in 7 crystals whose lowest mode was at 20i to 73i cm⁻¹, VASP's lay within 9 cm⁻¹ of it."}, "notes": ["The electrons are smeared by 0.15 eV, which weakens any anomaly that comes from the Fermi surface.", "The k-points can move a metal's low modes far: in our tests a denser mesh raised one by half in one metal, and made a large imaginary one real in another.", "Wavevectors q are in the reciprocal axes of the conventional cell.", "The values leave out spin–orbit coupling.", "The remaining notes are on the crystal's structure and ground state.", "r²SCAN+rVV10 can give a metal moments that are too large, or that the real one lacks, and can choose the wrong order."], "caution": "Some of these results are doubtful; see the notes after them.", "structure": {"cell": {"a": 8.595, "b": 4.345, "c": 9.796, "beta": 104.35}, "sites": [["Ba", "2e", 0.2035, 0.25, 0.2429], ["Au", "2e", 0.0938, 0.25, 0.5547], ["V", "2e", 0.6782, 0.25, 0.1449], ["Te", "2e", 0.114, 0.25, 0.865], ["Te", "2e", 0.538, 0.25, 0.8581], ["Te", "2e", 0.719, 0.25, 0.4424]], "relaxed_in": "r²SCAN+rVV10", "starting_structure": "a calculated one from the Open Quantum Materials Database"}, "values": {"conductivity_W_per_m_K": null}, "ground_state": {"method": "r²SCAN+rVV10", "program": "our DFT code", "energy_above_hull_meV_per_atom": 93, "magnetic_order": "ferromagnetic", "kind_of_order_is_decided_in_this_method": false}, "notes_on_the_results": {"notes": ["No conductivity was calculated, since the Boltzmann equation needs every phonon to be real.", "The imaginary modes weren't calculated again with more k-points, although too few can make one where the bands are steep.", "There are imaginary modes at 8 of the 8 wavevectors that were calculated. The lowest calculated mode is 68i cm⁻¹ at q = (1/2, 0, 0). It has 55% of its kinetic energy on V, 28% on Te and 14% on Au, and moves the atoms mostly along b. V moves furthest. So in r²SCAN the crystal would distort at 0 K, but that functional can invent such a mode in a magnetic metal. In our test it gave a stable ferromagnet (hcp Co) a mode of about 250i cm⁻¹ in two codes, where PBEsol has a real one at 266 cm⁻¹.", "The remaining notes are on the crystal's structure and ground state.", "The crystal's relaxation moved far from the starting structure.", "The magnetic order is undecided, since the lowest states are too close to rank with confidence."]}, "run_times": {"this_property": ["Our DFT code, r²SCAN+rVV10 single point, 97 runs (spin-polarised): from 35 s (12 atoms, 192 k-points) to 9.5 min (24 atoms, 96 k-points) on 16 vCPUs, summing to 4.4 h.", "phonopy, phonon spectrum and thermal properties from given force constants (12 atoms): 2 s on 4 vCPUs (AMD EPYC).", "phonopy, phonon density of states from given force constants (12 atoms): 2 s on 4 vCPUs (AMD EPYC).", "Together these used 70 vCPU-hours."]}}